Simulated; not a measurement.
{"material": "amorphous SiO₂/largely crystalline HfO₂ with an oxide layer of 75% V and 25% Ge", "family": "dipole layers between amorphous silica and largely crystalline hafnia", "design": {"dopant": "Ge", "codopant": "V", "share": 75}, "added_cations_1e14_per_cm2": {"Ge": 1.81, "V": 5.44}, "method": "Learned potentials made this structure. NEP89 quenched the two films, and PET-MAD relaxed them, and then, with every mass set to 25 u, melted the middle of the stack at 5000 K, held it at 3200 K for 4.5 ps, cooled it to 1400 K in 9 ps and then to 100 K, and relaxed it. r²SCAN at 500 eV (PAW, Γ point, dipole correction) then relaxed it for up to 12 steps, towards 0.12 eV/Å. Atoms tagged 0 stayed where the potentials put them, and those tagged 2 moved as one body. The undoped stacks' and crystalline oxides' values were calculated beforehand in the DFT code, with the same PAW files. A threshold shift is the vacuum step of a blank, which is the same stack with a layer of HfO₂, less this stack's.", "check_against_measurements": "This method missed its check: for six elements, differences between mean shifts were 0.32 V off, where 0.25 was allowed and predicting no change gives 0.44. That supports a large change's direction, and not its size. The other quantities are unchecked. No measured shift was compared for Ge. No measured shift was compared for V.", "limits": "There is no silicon channel, gate metal or fixed charge, and the layer was put at the interface by hand. The potentials have no explicit long-range electrostatics. PET-MAD's energies favour large dipoles more than r²SCAN's do, so it probably exaggerates differences between layers. The slab's free faces can set its gap. The melt's height is fixed by an assumed volume for each oxide, which the added thickness mostly repeats.", "note": "This is one small glass. Its step scatters from glass to glass by 0.6 to 1.2 V, depending on the layer, so only the mean of many is a prediction. A state's shares are as the DFT code divides it among the atoms, and another division would give other shares.", "zero_of_the_shifts": "The blank only adds HfO₂ to HfO₂, which should shift nothing, yet its vacuum step lies 0.26 ± 0.05 V from that of the stack with no layer, for an unknown cause. So the zero of these shifts is unsure by about that much, and those from the blank were mostly more negative than the measured ones.", "threshold_shift_of_all_cells_V": {"mean": -0.283, "standard_error": 0.065, "cells": 126, "mean_from_the_stack_with_no_layer": -0.012}, "r2SCAN": {"vacuum_step_hafnia_less_silica_eV": -1.111, "slab_gap_eV": 1.911, "highest_filled_state_shares": {"O": 0.93, "Si": 0.0, "Hf": 0.07, "V": 0.0, "Ge": 0.0}, "lowest_empty_state_shares": {"O": 0.29, "Si": 0.01, "Hf": 0.01, "V": 0.7, "Ge": 0.0}, "threshold_shift_V": 0.564, "largest_force_left_eV_per_angstrom": 0.081, "dopants": {"Ge": {"effective_coordination_number": 4.42, "oxygen_bond_angstrom": 1.793, "share_of_its_oxygens_on_Si": 0.0, "share_of_its_oxygens_on_Hf": 0.89}, "V": {"effective_coordination_number": 3.76, "oxygen_bond_angstrom": 1.726, "share_of_its_oxygens_on_Si": 0.23, "share_of_its_oxygens_on_Hf": 0.5}}, "Si_O_Si_bridges": 45, "oxygens_on_one_Si": 6, "O_O_bonds": 0}, "structure_from_the_learned_potentials": {"cell_angstrom": [10.5, 10.5, 30.0], "elements": "O O Si Si O O O O O Si O O O Si Si Si O O Si O Si O O Si O Si O Si O O O O O O O Si Si O Si O Si Si Si O O O Si Si O Si O O O O Si O O Si O O O O O O Si O O O O O Si O Hf O O O O Hf Hf Hf O O O O O Hf O Hf O Hf O O O O Hf Hf O O Hf O O O Hf Hf Hf O O O O Hf O O Hf O O Hf Hf O O O O O O O O Hf O Hf O O O O Hf O O O Hf Hf O Hf O O Hf O V O O O V O O O O O O O O O O V V O O O V Ge Ge V O O O", "tags": "010111000101001111101011001110110110000000100001010000011011101101010011221212221111212121112222121211121222112221121122122111121112122122211212111111111111111111111111111", "positions_angstrom": [[4.548, 9.423, 6.362], [9.878, 3.677, 9.291], [1.286, 8.733, 8.971], [0.975, 2.939, 11.697], [3.528, 2.061, 12.136], [2.924, 0.609, 10.17], [8.358, 1.677, 8.532], [8.595, 7.397, 7.826], [8.01, 4.345, 7.637], [4.89, 6.911, 10.202], [7.079, 8.586, 5.873], [0.291, 1.452, 11.506], [4.397, 6.359, 8.749], [4.321, 5.8, 7.253], [5.675, 9.275, 11.541], [3.283, 0.535, 11.746], [8.902, 8.514, 10.126], [7.919, 3.717, 10.997], [9.31, 4.457, 10.568], [0.946, 1.65, 8.514], [9.385, 7.263, 9.242], [2.76, 8.645, 8.284], [6.267, 1.454, 9.952], [4.372, 2.953, 13.156], [8.089, 6.135, 5.646], [7.242, 4.876, 6.293], [7.222, 9.787, 11.507], [2.389, 1.891, 9.336], [4.693, 10.394, 12.074], [6.336, 0.711, 5.39], [5.045, 8.562, 10.201], [3.882, 6.47, 11.424], [6.229, 2.314, 7.43], [5.692, 8.167, 12.719], [8.376, 8.965, 19.542], [0.662, 1.818, 6.904], [0.393, 9.435, 6.296], [3.767, 2.085, 8.364], [6.037, 2.273, 5.832], [2.039, 2.406, 6.328], [8.977, 3.139, 8.101], [6.831, 1.205, 8.43], [0.624, 10.354, 11.675], [0.237, 0.528, 5.998], [6.647, 10.227, 7.809], [4.456, 2.57, 5.691], [3.451, 2.866, 6.947], [8.552, 8.849, 11.654], [1.895, 8.942, 5.855], [4.172, 6.012, 12.979], [9.952, 2.892, 6.819], [6.951, 3.549, 5.321], [3.434, 4.455, 7.229], [9.718, 8.455, 5.703], [8.378, 7.651, 6.238], [5.313, 3.917, 10.359], [1.982, 3.073, 10.398], [3.227, 8.516, 6.71], [9.814, 9.632, 12.319], [1.509, 3.027, 13.262], [2.026, 10.353, 12.53], [3.613, 6.975, 6.382], [5.82, 5.803, 13.244], [6.386, 6.493, 10.772], [6.135, 9.835, 6.312], [9.03, 5.96, 10.122], [0.512, 7.299, 9.148], [8.163, 7.47, 12.496], [0.296, 9.447, 7.91], [5.799, 5.492, 6.686], [6.643, 6.886, 12.359], [1.031, 9.493, 10.363], [1.438, 0.1, 23.15], [5.273, 8.855, 22.671], [6.413, 7.044, 20.931], [0.07, 0.104, 24.623], [1.171, 7.261, 20.924], [9.276, 1.85, 24.25], [1.438, 7.1, 23.149], [9.276, 8.849, 24.253], [3.822, 2.511, 14.639], [3.169, 4.703, 15.911], [1.16, 10.463, 21.074], [3.87, 10.313, 21.1], [5.318, 7.103, 24.629], [4.895, 5.081, 17.017], [8.13, 0.1, 24.678], [2.034, 6.547, 15.647], [2.55, 1.85, 22.866], [10.224, 5.194, 20.49], [1.241, 3.675, 21.114], [0.932, 6.763, 17.463], [0.071, 7.103, 24.623], [8.13, 3.601, 24.677], [4.023, 8.849, 24.254], [6.687, 7.101, 23.155], [9.376, 3.305, 20.611], [0.023, 5.356, 22.665], [0.482, 1.758, 20.571], [7.798, 1.851, 22.866], [3.887, 6.917, 20.297], [5.867, 8.298, 18.676], [7.814, 7.138, 19.273], [1.438, 3.601, 23.149], [2.097, 7.265, 19.154], [8.13, 7.1, 24.679], [5.319, 0.102, 24.627], [7.799, 5.352, 22.866], [1.55, 5.187, 19.303], [4.486, 1.544, 20.707], [7.801, 8.85, 22.867], [5.319, 3.602, 24.629], [4.022, 5.35, 24.255], [4.046, 4.5, 18.804], [9.284, 0.561, 20.613], [4.023, 1.849, 24.256], [7.828, 1.932, 20.396], [3.449, 7.024, 17.288], [0.024, 8.855, 22.666], [5.272, 5.355, 22.671], [2.124, 0.565, 17.227], [0.07, 3.602, 24.621], [2.878, 3.601, 24.677], [6.536, 3.553, 21.002], [9.092, 3.62, 13.881], [10.06, 9.018, 20.578], [3.93, 3.702, 21.095], [6.688, 0.1, 23.155], [6.386, 0.52, 20.908], [4.623, 0.994, 18.64], [5.915, 2.754, 12.726], [2.878, 0.1, 24.677], [5.301, 5.173, 20.467], [0.023, 1.855, 22.664], [2.552, 8.851, 22.863], [7.602, 2.372, 18.547], [9.274, 5.35, 24.251], [6.687, 3.601, 23.155], [5.272, 1.856, 22.671], [7.867, 4.067, 17.621], [9.191, 6.965, 20.77], [2.877, 7.1, 24.676], [4.885, 8.656, 20.499], [2.55, 5.351, 22.864], [6.359, 2.927, 10.991], [10.157, 10.358, 16.703], [6.243, 3.855, 16.496], [6.417, 5.404, 18.683], [2.295, 3.437, 14.812], [3.716, 4.441, 13.102], [0.134, 1.722, 18.546], [2.5, 2.094, 19.692], [0.593, 8.768, 18.778], [0.735, 8.152, 15.504], [8.716, 5.129, 16.001], [5.802, 6.773, 16.307], [10.462, 4.21, 11.663], [8.94, 7.731, 17.224], [1.444, 2.468, 15.817], [10.466, 8.282, 17.076], [0.275, 1.362, 16.959], [9.544, 2.724, 16.464], [4.444, 9.584, 16.563], [3.273, 6.799, 14.067], [3.554, 10.457, 17.851], [4.987, 8.021, 17.161], [2.649, 3.862, 19.85], [9.768, 4.088, 15.229], [8.983, 5.364, 18.847], [3.299, 9.105, 18.949], [0.906, 4.974, 14.964]]}, "structure_after_r2SCAN": {"cell_angstrom": [10.5, 10.5, 30.0], "elements": "O O Si Si O O O O O Si O O O Si Si Si O O Si O Si O O Si O Si O Si O O O O O O O Si Si O Si O Si Si Si O O O Si Si O Si O O O O Si O O Si O O O O O O Si O O O O O Si O Hf O O O O Hf Hf Hf O O O O O Hf O Hf O Hf O O O O Hf Hf O O Hf O O O Hf Hf Hf O O O O Hf O O Hf O O Hf Hf O O O O O O O O Hf O Hf O O O O Hf O O O Hf Hf O Hf O O Hf O V O O O V O O O O O O O O O O V V O O O V Ge Ge V O O O", "tags": "010111000101001111101011001110110110000000100001010000011011101101010011221212221111212121112222121211121222112221121122122111121112122122211212111111111111111111111111111", "positions_angstrom": [[4.548, 9.423, 6.362], [9.885, 3.675, 9.287], [1.286, 8.733, 8.971], [0.929, 2.883, 11.636], [3.67, 1.996, 11.989], [2.911, 0.546, 10.124], [8.358, 1.677, 8.532], [8.595, 7.397, 7.826], [8.01, 4.345, 7.637], [4.882, 6.835, 10.225], [7.079, 8.586, 5.873], [0.191, 1.43, 11.399], [4.397, 6.359, 8.749], [4.321, 5.8, 7.253], [5.625, 9.179, 11.596], [3.257, 0.482, 11.708], [8.876, 8.504, 10.127], [7.94, 3.696, 11.009], [9.316, 4.45, 10.567], [0.946, 1.65, 8.514], [9.383, 7.26, 9.244], [2.76, 8.645, 8.284], [6.279, 1.428, 9.956], [4.44, 2.775, 13.146], [8.089, 6.135, 5.646], [7.242, 4.876, 6.293], [7.161, 9.719, 11.54], [2.396, 1.859, 9.324], [4.585, 10.233, 12.139], [6.336, 0.711, 5.39], [4.989, 8.483, 10.254], [3.907, 6.316, 11.443], [6.229, 2.314, 7.43], [5.689, 8.053, 12.752], [8.287, 8.507, 19.385], [0.662, 1.818, 6.904], [0.393, 9.435, 6.296], [3.767, 2.085, 8.364], [6.037, 2.273, 5.832], [2.039, 2.406, 6.328], [8.977, 3.139, 8.101], [6.831, 1.205, 8.43], [0.563, 10.356, 11.646], [0.237, 0.528, 5.998], [6.647, 10.227, 7.809], [4.456, 2.57, 5.691], [3.451, 2.866, 6.947], [8.519, 8.817, 11.66], [1.895, 8.942, 5.855], [4.229, 5.835, 12.99], [9.952, 2.892, 6.819], [6.951, 3.549, 5.321], [3.434, 4.455, 7.229], [9.718, 8.455, 5.703], [8.378, 7.651, 6.238], [5.338, 3.87, 10.472], [1.989, 3.026, 10.394], [3.227, 8.516, 6.71], [9.771, 9.625, 12.314], [1.573, 2.835, 13.14], [1.957, 10.416, 12.511], [3.613, 6.975, 6.382], [5.888, 5.676, 13.209], [6.398, 6.451, 10.754], [6.135, 9.835, 6.312], [9.039, 5.952, 10.123], [0.512, 7.299, 9.148], [8.172, 7.418, 12.482], [0.296, 9.447, 7.91], [5.799, 5.492, 6.686], [6.664, 6.805, 12.349], [1.014, 9.464, 10.372], [1.295, -0.352, 23.036], [5.13, 8.402, 22.557], [6.292, 6.599, 20.83], [-0.074, -0.348, 24.509], [1.039, 6.821, 20.804], [9.132, 1.398, 24.137], [1.294, 6.648, 23.035], [9.132, 8.396, 24.139], [3.804, 2.212, 14.546], [3.079, 4.315, 15.878], [1.023, 10.015, 20.959], [3.722, 9.88, 20.988], [5.175, 6.651, 24.515], [4.83, 4.688, 16.958], [7.987, -0.352, 24.565], [1.965, 6.176, 15.563], [2.407, 1.398, 22.753], [10.096, 4.743, 20.372], [1.104, 3.227, 20.996], [0.877, 6.355, 17.348], [-0.073, 6.651, 24.51], [7.986, 3.149, 24.564], [3.879, 8.397, 24.14], [6.543, 6.648, 23.041], [9.244, 2.843, 20.478], [-0.121, 4.904, 22.552], [0.348, 1.307, 20.46], [7.655, 1.398, 22.753], [3.772, 6.512, 20.19], [5.767, 7.874, 18.583], [7.696, 6.688, 19.175], [1.294, 3.148, 23.036], [1.994, 6.848, 19.05], [7.986, 6.647, 24.566], [5.175, -0.35, 24.514], [7.656, 4.899, 22.752], [1.424, 4.757, 19.198], [4.33, 1.117, 20.61], [7.657, 8.398, 22.753], [5.175, 3.15, 24.515], [3.879, 4.898, 24.141], [3.928, 4.066, 18.716], [9.144, 0.108, 20.507], [3.88, 1.397, 24.142], [7.689, 1.469, 20.271], [3.396, 6.618, 17.212], [-0.12, 8.403, 22.553], [5.129, 4.903, 22.558], [2.05, 0.171, 17.069], [-0.074, 3.15, 24.508], [2.734, 3.149, 24.564], [6.383, 3.09, 20.88], [9.239, 3.025, 13.79], [9.941, 8.569, 20.463], [3.78, 3.277, 21.007], [6.544, -0.353, 23.042], [6.24, 0.049, 20.788], [4.526, 0.57, 18.549], [6.006, 2.604, 12.772], [2.735, -0.352, 24.564], [5.164, 4.733, 20.372], [-0.121, 1.403, 22.551], [2.408, 8.399, 22.749], [7.495, 1.914, 18.419], [9.131, 4.898, 24.138], [6.543, 3.149, 23.041], [5.128, 1.404, 22.557], [7.773, 3.602, 17.49], [9.059, 6.508, 20.668], [2.734, 6.648, 24.563], [4.78, 8.252, 20.4], [2.407, 4.899, 22.751], [6.401, 2.861, 11.041], [10.079, 9.881, 16.55], [6.132, 3.436, 16.388], [6.303, 4.963, 18.583], [2.248, 3.098, 14.754], [3.821, 4.266, 13.139], [0.04, 1.163, 18.438], [2.378, 1.657, 19.578], [0.484, 8.335, 18.66], [0.632, 7.713, 15.377], [8.664, 4.582, 15.85], [5.757, 6.363, 16.213], [10.471, 4.194, 11.662], [8.85, 7.282, 17.071], [1.32, 2.072, 15.66], [10.355, 7.872, 16.949], [0.222, 0.876, 16.843], [9.483, 2.219, 16.412], [4.381, 9.18, 16.455], [3.309, 6.568, 14.096], [3.476, 10.044, 17.726], [4.925, 7.613, 17.048], [2.516, 3.43, 19.743], [9.8, 3.559, 15.17], [8.868, 4.908, 18.722], [3.188, 8.714, 18.82], [0.856, 4.586, 14.892]]}, "run_times": ["melt and quench of 2 cells with the learned potential PET-MAD, 64 runs (171 atoms): 2,425 to 5,981 s each on 4 vCPUs (AMD EPYC, Intel Xeon).", "r²SCAN relaxation, 128 runs (171 atoms): 120 to 1,253 s each on 16 vCPUs (AMD EPYC, Intel Xeon).", "HSE06 single point, 4 runs (171 atoms): 640 to 1,909 s each on 16 vCPUs (AMD EPYC, Intel Xeon)."]}